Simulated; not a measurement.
{"formula": "La6AsTe5", "space_group": "C2/m", "property": "electric field gradients and quadrupole couplings", "method": {"name": "r²SCAN+rVV10", "program": "dft", "known_error": "In our tests on 74 crystals, 83 quadrupole couplings of various elements lay typically 10% from the measured ones, and within 25% four times in five, though small ones can be far off."}, "notes": ["The gradients are for atoms at rest. Vzz is the tensor's principal value of largest size. A coupling is the size of eQVzz/h, for the isotope's tabulated quadrupole moment Q (Stone, IAEA, INDC(NDS)-0833, 2021). A site's number counts its element's sites in the structure's order.", "Spin–orbit coupling is left out, which can move the gradients at and beside Te. In our tests it moved some heavy elements' by next to nothing, and Bi's in Bi₂Se₃ by over half."], "caution": "Some of these results are doubtful; see the notes after them.", "structure": {"cell": {"a": 7.868, "b": 13.591, "c": 7.858, "beta": 109.34}, "sites": [["La", "4i", 0.2343, 0, 0.7594], ["La", "8j", 0.2356, 0.1572, 0.2352], ["As", "2a", 0, 0, 0], ["Te", "2d", 0, 0.5, 0.5], ["Te", "4g", 0, 0.3345, 0], ["Te", "4h", 0, 0.1732, 0.5]], "relaxed_in": "r²SCAN+rVV10", "starting_structure": "a calculated one from the Alexandria database"}, "values": {"sites": {"La1": {"Vzz_1e21_V_per_m2": -2.23, "asymmetry": 0.03, "isotope": "139La", "quadrupole_coupling_size_MHz": 11.1, "highest_NQR_line_MHz": 2.38}, "La2": {"Vzz_1e21_V_per_m2": -2.44, "asymmetry": 0.2, "isotope": "139La", "quadrupole_coupling_size_MHz": 12.1, "highest_NQR_line_MHz": 2.59}, "As": {"Vzz_1e21_V_per_m2": 0.75, "asymmetry": 0.11, "Vzz_axis": "towards a neighbouring La", "isotope": "75As", "quadrupole_coupling_size_MHz": 5.64, "highest_NQR_line_MHz": 2.82}, "Te1": {"Vzz_1e21_V_per_m2": 5.28, "asymmetry": 0.2}, "Te2": {"Vzz_1e21_V_per_m2": -0.67, "asymmetry": 0.33}, "Te3": {"Vzz_1e21_V_per_m2": -2.78, "asymmetry": 0.23}}}, "ground_state": {"method": "r²SCAN+rVV10", "program": "dft", "energy_above_hull_meV_per_atom": 0, "magnetic_order": "none"}, "notes_on_the_results": {"notes": ["At As, a coarser mesh of k-points changes the gradient by 6%.", "By Löwdin's projections, As's p orbital along the axis of Vzz holds 1.29 electrons, and the two across it 1.30 each on average. These counts move charge from anions to cations, so they compare only between sites with like neighbours, and to about 0.03 electron. In our tests an imbalance of under 0.2 electron followed the gradient poorly.", "At La1, La2, Te1, Te2 and Te3, a coarser mesh of k-points may change the gradient by up to a quarter, or by 0.04 × 10²¹ V/m² where it is small."]}, "run_times": {"this_property": ["r²SCAN+rVV10 single point with electric field gradients, 2 runs (12 atoms): 25 s (252 k-points) and 41 s (8×8×8 k-mesh) on 16 vCPUs (AMD EPYC).", "r²SCAN+rVV10 single point (12 atoms, 252 k-points): 36 s on 16 vCPUs (AMD EPYC).", "Together these used 27 vCPU-minutes."]}}